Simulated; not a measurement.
{"formula": "Eu(CH3ON)2(HCO2)3", "space_group": "C2", "property": "lattice thermal conductivity", "of": {"temperature_K": 300}, "method": {"name": "the phonons' Boltzmann equation with three-phonon, four-phonon and isotope scattering but none by spins, and wave-like tunnelling between branches, on forces from r²SCAN", "program": "The DFT code, phono3py 4.13 and FourPhonon 1.3, with our own scripts for the force constants", "known_error": "In our tests near 300 K, some in PBEsol, crystals that were too anharmonic for this method or had imaginary modes came out at 0.3 to 4 times the measured value."}, "notes": ["The forces are those of the ferromagnetic state that was calculated, at 0 K. Heat that the spins carry is left out, and so is their scattering of phonons. That scattering would lower the lattice's part, above all where the spins are disordered. In our test at 300 K, MnF₂, MnO and MnTe, and NiO and Fe₂O₃ with a U, came out at 0.7 to 1.4 times their measured conductivities, but Cr₂O₃ at 3.4 times.", "An element's sites are numbered in the order in which the structure lists them.", "Wavevectors q are in the reciprocal axes of the conventional cell.", "The remaining notes are on the crystal's structure and ground state.", "r²SCAN puts Eu's filled 4f levels too high, which narrows the gap of a compound of divalent Eu or closes it, and its volume can be 5% too small. It also binds trivalent Eu too weakly, by about 0.6 eV for each Eu atom beyond its usual error, in our test against measurement.", "Beside the open 4f shell of trivalent Ce, Eu or Yb, the gap in r²SCAN usually opens at the 4f levels, and was 4 to 8 times too narrow in our tests on five oxides.", "r²SCAN can choose the wrong magnetic order, or give one to a crystal that really has none."], "caution": "Some of these results are doubtful; see the notes after them.", "structure": {"cell": {"a": 11.521, "b": 7.176, "c": 6.582, "beta": 108.89}, "sites": [["N", "4c", 0.1499, 0, 0.9699], ["H", "2a", 0, 0.5902, 0], ["H", "4c", 0.0132, 0.9682, 0.6871], ["H", "4c", 0.123, 0.1345, 0.9692], ["H", "4c", 0.1941, 0.1663, 0.3824], ["H", "4c", 0.2172, 0.9455, 0.0975], ["Eu", "2b", 0, 0.5179, 0.5], ["C", "2a", 0, 0.4378, 0], ["C", "4c", 0.0892, 0.8959, 0.8057], ["C", "4c", 0.2435, 0.2309, 0.5386], ["O", "4c", 0.0052, 0.3554, 0.8338], ["O", "4c", 0.1129, 0.7297, 0.7813], ["O", "4c", 0.1453, 0.6953, 0.3754], ["O", "4c", 0.182, 0.3367, 0.6182]], "relaxed_in": "r²SCAN", "starting_structure": "a measured one from the Crystallography Open Database"}, "values": {"conductivity_W_per_m_K": null}, "ground_state": {"method": "r²SCAN", "program": "dft", "energy_above_hull_meV_per_atom": 128, "magnetic_order": "ferromagnetic", "kind_of_order_is_decided_in_this_method": false}, "notes_on_the_results": {"notes": ["The conductivity isn't settled, since at 300 K the calculated widths of its phonons are on average 89.3% of their frequencies, counting none as over 100%, and we trust this perturbation theory only up to 8%. Without four-phonon scattering, whose calculated rates are unsure once they are so high, the mean width would be 11.1%. The fitted force constants give no imaginary phonon.", "The solution itself came to 2.71 W/(m K), as a mean over directions. That and the figures below may be far off, and count as no values. In our tests, crystals that were too anharmonic mostly came out at 0.4 to 0.9 times their measured conductivities, but CuI at 4 times. The force constants were fitted to the forces in 142 randomly displaced supercells, with Born charges found by perturbation theory with PBEsol+U, on the crystal as relaxed in that, with a U of 8.8 eV on Eu.", "By direction, the solution came to 1.75 W/(m K) along a, 3.27 along b and 2.20 along c, and its principal values are 1.02, 3.27 and 3.83. The lowest lies 31° from a.", "The heat capacity is 1.97 MJ/(m³ K). In displacements as large as classical thermal motion's, the cubic forces are 15% of the harmonic ones. The strongest bonds set that figure, which says little of a loosely held atom. Over all the modes, most of which carry little heat, the phonons' widths are on average 89.3% of their frequencies, and would be 11.1% without four-phonon scattering. Four-phonon collisions make 86% of the scattering of those that carry the heat.", "Half of the heat is carried by phonons below 35 cm⁻¹, and nine tenths below 256, in a spectrum that reaches 3556 and whose widest gap runs from 1737 to 2968. Half is carried by free paths of over 0.39 nm, in modes that hold 0.23% of the heat capacity. Half is carried by phonons that are faster than 2.3 km/s, and half by those that live longer than 0.20 ps. These medians follow whichever modes still carry the heat, so more scattering can raise them. Those figures are of the mean over directions. In the worst one, half of the heat is carried by modes that hold 0.26% of the heat capacity, and the carriers' velocities have a median component that way of 1.6 km/s, and their lifetimes a median of 0.11 ps. In the best, those are 0.05%, 2.3 km/s and 0.45 ps.", "By frequency, in steps of 50 cm⁻¹ from zero, the shares of the heat are 80, 7, 0, 1, 2 and 8%, with 2% above 300. By branch, counted from the lowest at each wavevector, the first 6 carry 35, 28, 23, 1, 0 and 0%, and the other 69 together 13%.", "These are the 8 modes with the largest shares of the heat on this mesh of 210 wavevectors, each with its number of equivalent wavevectors, its frequency, speed and lifetime, and their joint share: branch 1 at q = (1/3, 0, 0), ×2, 21 cm⁻¹, 2.4 km/s, 1.4 ps, 17.6%; branch 3 at q = (0, 0, 1/7), ×2, 35 cm⁻¹, 4.3 km/s, 0.47 ps, 13.9%; branch 2 at q = (1/3, 0, 0), ×2, 26 cm⁻¹, 2.4 km/s, 0.87 ps, 10.6%; branch 3 at q = (0, 1/5, 1/7), ×4, 47 cm⁻¹, 3.1 km/s, 0.10 ps, 3.3%; branch 2 at q = (1/3, 1/5, 0), ×4, 31 cm⁻¹, 2.1 km/s, 0.19 ps, 3.1%; branch 1 at q = (1/3, 1/5, 0), ×4, 27 cm⁻¹, 2.0 km/s, 0.20 ps, 2.8%; branch 2 at q = (0, 1/5, 1/7), ×4, 30 cm⁻¹, 2.5 km/s, 0.12 ps, 2.6%; branch 3 at q = (0, 1/5, 0), ×2, 36 cm⁻¹, 3.5 km/s, 0.07 ps, 1.9%. The modes nearest Γ also stand for the longer waves that the mesh misses, so their shares, and those of the lowest frequencies, depend on the mesh. The four-phonon rates are sampled at random, so the lifetime and share of a mode that is scattered mostly that way can be far off.", "It would be 9% higher without four-phonon scattering, the same with one isotope of each element, and the same by relaxation times. Tunnelling between modes gives 99% of it, or 2.7 W/(m K), which is left out of the shares of the heat above. In grains of 100 nm, whose walls scatter every phonon, it is 2.71 W/(m K), or 100% as much. That includes 2.7 W/(m K) of tunnelling, which was calculated again with the walls' scattering added to the modes' widths. Of the heat in those grains, tunnelling aside, half is carried below 35 cm⁻¹ and nine tenths below 259, and the lowest three branches carry 85%. With tunnelling, the conductivity within such a grain is 1.75 W/(m K) along a, 3.27 along b and 2.20 along c. Tunnelling isn't calculated again for the mean values without four-phonon scattering and with one isotope of each element, but is held at 2.7 W/(m K).", "By the fitted force constants, the lowest optical mode at Γ is 71 cm⁻¹, moving the atoms mostly along a, with 56% of its kinetic energy on N, 13% on C (12% on C2), 12% on Eu and 11% on H; and the lowest mode of the waves that double the cell, at q = (0, 0, 1/2), is 36 cm⁻¹, with 32% of its kinetic energy on Eu, 32% on O (14% on O3 and 12% on O4) and 21% on C (16% on C3). Under 40 cm⁻¹ the fit can be off by tens of cm⁻¹, and can hide a weak instability. A mode can be low because its atoms are heavy, so these shares needn't show which atom is held most loosely.", "At 300 K its phonons are strongly damped. Heat then also shifts their frequencies, which is left out, and can change the value by a third or more. The widths and the four-phonon share may be too high, and the conductivity too low, since the crystal has stiff bonds, with phonons up to 3556 cm⁻¹, and where such bonds swing, as in a molecular ion, this method can overstate four-phonon scattering. Hydrogen's zero-point motion is large, and its effect on the force constants is left out. In our test, r²SCAN gave LiH 1.5 times its measured conductivity, and NaH 3 times a pressed pellet's.", "A separate calculation of its harmonic spectrum, by frozen waves, found no imaginary mode at its own wavevectors.", "The remaining notes are on the crystal's structure and ground state.", "Its Eu has a moment of about 6 μB, which marks it as trivalent, or nearly so. The real trivalent ion has no moment in its ground state, since its orbital moment, which is left out here, cancels its spin. r²SCAN also puts its one empty majority-spin 4f level at or just above the Fermi level, which closes any real gap or makes it far too narrow.", "The magnetic order is undecided, since the lowest states are too close to rank with confidence.", "The gap depends on the order: in r²SCAN and on the same k-points, another state, with opposed spins and no net moment, has a gap that is 0.06 eV wider."]}, "run_times": {"this_property": ["Drawing of randomly displaced supercells: 6 s on 4 vCPUs (AMD EPYC).", "r²SCAN single point, 146 runs (spin-polarised): from 10 s (75 atoms, 9 k-points) to 68 s (125 atoms, 16 k-points) on 16 vCPUs, summing to 74 min.", "PBEsol+U single point, 2 runs (25 atoms, 48 k-points, spin-polarised): 26 to 28 s each on 4 vCPUs (AMD EPYC).", "PBEsol+U single point (25 atoms, 150 k-points, spin-polarised): 23 s on 16 vCPUs (Intel Xeon).", "PBEsol+U search for the lowest filling of the orbitals (25 atoms, 12 k-points, spin-polarised, light settings): 45 s on 4 vCPUs (AMD EPYC).", "PBEsol+U relaxation (25 atoms, 48 k-points, spin-polarised, 9 steps): 35 s on 16 vCPUs (AMD EPYC).", "PBEsol+U single point with band energies, 2 runs (25 atoms, 150 k-points, spin-polarised): 14 s (bands at 19 k-points) and 25 s (bands at 90 k-points) on 16 vCPUs (AMD EPYC).", "PBEsol+U DFPT permittivity and Born charges with their ground state (25 atoms, 60 k-points, 96-point k-mesh for the field's response in a reduced basis, 192-point k-mesh for the sum of the electric susceptibility, spin-polarised): 3.4 min on 16 vCPUs (AMD EPYC).", "phono3py and FourPhonon, phonon Boltzmann transport with three-phonon scattering and randomly sampled four-phonon processes, after a fit of force constants to given forces (25 atoms, 210 three-phonon q-points): 25 min on 16 vCPUs (AMD EPYC).", "Together these used 28 vCPU-hours."]}}